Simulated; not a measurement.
{"formula": "Ni7Rh2Pd", "space_group": "P-1", "property": "magnetocrystalline anisotropy and orbital moments", "method": {"name": "r²SCAN with spin–orbit coupling, in the projected form, by second variation, summed by tetrahedra, without the spins' canting", "program": "dft", "known_error": "On 20 ferromagnetic metals in our tests, given their measured structures and orders, it had the measured easy direction for 16 and the anisotropy constant within a factor of two for 10, but another order can reverse its sign. r²SCAN has no unique form for spins that can tilt. On 60 random magnets with small cells, in the DFT code but with smearing, older PAW data and coarser k-meshes, the spin–orbit part in its multicollinear form, which we trust less, differed from the projected form's by a median of 21%, and had the other sign for 6."}, "notes": ["The anisotropy field is 2K/M, the magnetic hardness is √(K/μ₀M²), and the bound on the energy product is for a coercivity as large as that field.", "The anisotropy is for 0 K, and includes the dipolar energy. We haven't tested the orbital moments against measurements.", "An element's sites are numbered as they come in the structure.", "The remaining notes are on the crystal's structure and ground state.", "r²SCAN can give a metal moments that are too large, or that the real one lacks, and can choose the wrong order."], "caution": "The crystal's structure or ground state is in some doubt; see the notes after the results.", "structure": {"cell": {"a": 4.401, "b": 4.458, "c": 6.748, "alpha": 102.91, "beta": 108.48, "gamma": 99.55}, "sites": [["Ni", "1a", 0, 0, 0], ["Ni", "2i", 0.1986, 0.5919, 0.1916], ["Ni", "2i", 0.396, 0.1901, 0.3934], ["Ni", "2i", 0.4011, 0.7036, 0.9031], ["Rh", "2i", 0.2133, 0.1086, 0.7123], ["Pd", "1g", 0, 0.5, 0.5]], "relaxed_in": "r²SCAN", "starting_structure": "a calculated one from the Alexandria database"}, "values": {"anisotropy_constant_MJ_per_m3": 0.41, "anisotropy_energy_meV_per_magnetic_atom": 0.034, "easy_axis": "[1 0.30 −0.04]", "hard_axis": "[0.38 1 0.76]", "direction_is_clear_of_the_k_point_error": true, "anisotropy_field_T": 1.4, "magnetic_hardness_parameter": 0.95, "bound_on_the_energy_product_kJ_per_m3": 113, "spin_magnetisation_T": 0.75, "orbital_moments_μB": {"spins along [1 0.30 −0.04]": {"Ni1": 0.061, "Ni2": 0.065, "Ni3": 0.068, "Ni4": 0.056, "Rh": 0.055, "Pd": 0.019}, "spins along [−0.61 1 −0.63]": {"Ni1": 0.064, "Ni2": 0.059, "Ni3": 0.064, "Ni4": 0.056, "Rh": 0.054, "Pd": 0.025}}}, "ground_state": {"method": "r²SCAN", "program": "dft", "energy_above_hull_meV_per_atom": 35, "magnetic_order": "ferromagnetic"}, "notes_on_the_results": {"notes": ["Spin–orbit coupling is added to the collinear state by second variation. In r²SCAN the spin moments within atomic spheres are Ni1 0.94, Ni2 0.93, Ni3 0.94, Ni4 0.89, Rh 0.76, Pd 0.27 μB. The magnetic atoms are taken to be those of Ni1, Ni2, Ni3, Ni4 and Rh.", "The easiest direction is [1 0.30 −0.04]. Spins along [−0.61 1 −0.63] cost 0.0336 meV per magnetic atom more, and along [0.38 1 0.76], the hardest, 0.0484. The barrier between the first two is K = 0.41 MJ/m³, to within about 0.04 from the k-points and how they are summed.", "In meV per magnetic atom, the energy along [−0.61 1 −0.63] less that along [1 0.30 −0.04] is made of +0.0348 from spin–orbit coupling in second variation with smearing, −0.0012 from removing the smearing and +0.0000 from the dipolar fields between the atoms (without a sample's shape). Half the change in each element's spin–orbit energy is Ni +0.0044, Rh +0.0176, Pd +0.0126. That splits what two elements cause together equally between them, and would add up to the first part if second order were exact.", "Orbital moments are means over a site's atoms, projected on orthogonalised (Löwdin) atomic orbitals, in second variation, and positive where parallel to the atom's spin.", "The dipolar part is summed over the spin density of the run without spin–orbit coupling. It leaves out each atom's field on itself, taking an atom to be all the points that lie nearest to it. With touching spheres as the atoms, it would be +0.0001 meV per magnetic atom, in place of +0.0000.", "In its projected form, r²SCAN sees the spin density only along the direction that is being tested, so a tilt of the spins away from that direction has no exchange field. Symmetry lets the spins cant when they lie along some of these directions. The projected form leaves out the energy of that canting, which can exceed the whole anisotropy, and reverse its sign.", "The finest k-mesh has 10,935 points. The directions' energies are summed on it by tetrahedra, which have no smearing but converge more slowly with the k-mesh. The density, the spin and orbital moments and the elements' shares have a Gaussian smearing of 0.1 eV. The PAW data and the cutoff, of 528 eV, are the defaults of the DFT code.", "The remaining notes are on the crystal's structure and ground state.", "The ground state leaves out spin–orbit coupling, which is strong on Rh, and can change or remove the moments, and with them the order and any gap."]}, "run_times": {"this_property": ["r²SCAN single point (10 atoms, 405 k-points, spin-polarised): 32 s on 16 vCPUs (Intel Xeon).", "NumPy and SciPy, dipolar sum over the spin density: 3 s on 16 vCPUs (Intel Xeon).", "r²SCAN single point with force-theorem magnetic anisotropy, continued from the converged state, 2 runs (10 atoms, 405 k-points, spin-polarised): 7.1 min (3,240-point k-mesh for the non-self-consistent bands) and 17 min (10,935-point k-mesh for the non-self-consistent bands) on 16 vCPUs (Intel Xeon).", "Together these used 6.6 vCPU-hours."]}}